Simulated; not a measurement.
{"formula": "Hg2NiTeO6", "space_group": "R-3", "property": "effective masses", "method": {"name": "r²SCAN+U without spin–orbit coupling or phonons, as the bare bands' conductivity masses, averaged over each edge's carriers at 300 K", "program": "The DFT code and BoltzTraP2 26.3.1", "known_error": "We have no test on magnets, whose masses depend strongly on the functional and the U."}, "notes": ["A carrier's mass is the harmonic mean over directions.", "The distance to the next band is the least at one k-point, among the states within 0.1 eV of the edge.", "The masses are averaged over magnetic domains.", "Spin–orbit coupling on its heavy atoms can change the masses markedly.", "The moments are held in their order, which a real crystal may have lost at 300 K. Another order, even of nearly the same energy, can halve or double a heavy mass.", "These masses can depend strongly on the U, and with the same U two codes differed by a quarter in one of our tests. Real carriers in such a crystal may hop as small polarons, which are left out.", "The remaining notes are on the crystal's structure and ground state.", "In our tests on oxides of divalent Mn or Ni, the gap in r²SCAN with a U was mostly too narrow, by up to 1.8 eV.", "r²SCAN+U can choose the wrong magnetic order, or give one to a crystal that really has none."], "caution": "Some of these results are doubtful; see the notes after them.", "structure": {"cell": {"a": 5.495, "c": 13.645}, "sites": [["Hg", "6c", 0, 0, 0.25], ["Ni", "3a", 0, 0, 0], ["Te", "3b", 0, 0, 0.5], ["O", "18f", 0.0171, 0.4135, 0.2481]], "relaxed_in": "r²SCAN+U (U = 2.4 eV on Ni)", "starting_structure": "a calculated one from the Alexandria database"}, "values": {"electron_mass_mₑ": 0.2, "electron_masses_by_direction_mₑ": {"in the ab plane": 0.19, "along c": 0.23}, "electron_density_of_states_mass_mₑ": 0.2, "effective_density_of_conduction_states_at_300_K_per_cm3": 2.2e+18, "distance_to_the_next_conduction_band_of_its_spin_eV": 2.35, "hole_mass_mₑ": 2.2, "hole_masses_by_direction_mₑ": {"in the ab plane": 1.8, "along c": 3.5}, "hole_density_of_states_mass_mₑ": 2.8, "effective_density_of_valence_states_at_300_K_per_cm3": 1.2e+20, "distance_to_the_next_valence_band_of_its_spin_eV": 0.0}, "ground_state": {"method": "r²SCAN+U", "program": "dft", "energy_above_hull_meV_per_atom": 39, "magnetic_order": "antiferromagnetic"}, "notes_on_the_results": {"notes": ["The gap of these bands, 0.83 eV, is well under HSE06's, 1.83, but HSE06 can overstate the gaps of such compounds, so either may be the nearer.", "The magnetic cell is twice as large as the crystal's primitive cell. That folds the bands, so the next band can be the same one, brought from another wavevector."]}, "run_times": {"this_property": ["r²SCAN+U single point with band energies, 5 runs (20 atoms, 200 k-points, spin-polarised): from 53 s (bands at 110 k-points) to 89 s (bands at 279 k-points) on 16 vCPUs (Intel Xeon), summing to 6.2 min.", "BoltzTraP2, band interpolation and Boltzmann transport (20 atoms, 12 bands, 637 irreducible k-points): 8 s on 4 vCPUs (AMD EPYC).", "Together these used 1.7 vCPU-hours."]}}